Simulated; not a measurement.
{"property": "capture of carriers at a defect's level", "host": "β-Si₃N₄", "formula": "Si3N4", "space_group": "P6_3/m", "defect": "B on a site of Si next to Si on a site of N", "symbol": "B_Si–Si_N", "level": "(+1/0)", "lies_on": "site 1 of N's 2 kinds (3 Si at a mean 1.73 Å in the crystal)", "series": ["Capture at the levels of B_Si–Si_N in β-Si₃N₄", "Capture at the (+1/0) level of B_Si in β-Si₃N₄, alone and with a neighbouring defect", "Capture at the (+1/0) level of Si_N in β-Si₃N₄, alone and with a neighbouring defect"], "method": "Every value is calculated by DFT, and not measured, in our plane-wave PAW DFT code. Each is under its method's name: the screened hybrid HSE06; DD-r²SCAN, which is r²SCAN with a share of 1/ε∞ = 0.248 of unscreened exact exchange; the middle-range hybrid HISS; or plain r²SCAN, whose gap is too narrow. The cell has 168 sites, on r²SCAN's lattice, with one mean-value k-point and smooth cutoffs centred on 480 eV (HSE06 and HISS) and 510 eV (DD-r²SCAN and r²SCAN). Each charge's start came from a search of many sites, shapes and spins in r²SCAN and HSE06, on an earlier build. HSE06 relaxed those starts. To find two states that a downhill path joins, one charge's structure is then given the other charge and relaxed. Each method relaxed both states at those spins, and followed each along the line through the minima, with closed shells kept unpolarised. Lower electronic states were searched for at both minima's structures, and not at the other points. The points take a looser SCF tolerance than the default, which moved a test's energy by under 0.2 meV. Where the carrier leaves its orbital on the defect, the difference of the two curves is extended as a straight line. Levels have Kumagai and Oba's correction (Phys. Rev. B 89, 195205), and count from that method's own band edges. The ions beyond the cell are added, as a second vibration that a point charge displaces, to the relaxation energies, Huang–Rhys factors, light, barriers and cross-sections. Cross-sections follow Alkauskas, Yan and Van de Walle (Phys. Rev. B 90, 075202), on each method's anharmonic curves. All take HSE06's electron–phonon coupling with the bands within 26 meV of the edge, uncorrected for the cell's charge, and a point charge's Sommerfeld factor at HSE06's harmonic mean mass. That analysis is by our own code. There is no spin–orbit coupling, dispersion term, vibrational entropy or narrowing of the gap by vibrations.", "lab_check": {"result": "This kind missed most of the marks that were set before it was compared with measurements. Only its levels passed. The figures are HSE06's, mostly for Si, Ge and GaN, and no gate oxide or silicon nitride was checked.", "levels": "Passed in HSE06 and DD-r²SCAN, and missed in the other two. 55 of 57 were found, and missed by 0.13 eV on average (10% of the gap), and by up to 0.67. DD-r²SCAN's missed by 0.13, HISS's by 0.18 and r²SCAN's by 0.28. Differences within a host missed by 0.14 eV, which is 90% of their mean size, though those over 0.2 eV had the right sign in 93% of pairs. The only three in oxides (Ga₂O₃ and ZnO) were all about 0.4 eV too shallow (34 to 71% of their depth). HSE06's gaps of GaN and AlN are 8% too narrow, and the other hybrids' 5 to 16% too wide. Oxides' gaps may be further off.", "relaxation_energies": "Missed. 20 were too large by 0.17 eV on average (53% of the measured mean), as an offset and not a factor, and the other hybrids' were larger still. In GaN about 0.07 eV of that comes from how the measured ones are defined. Changes within a host were good to 28%, and those over 0.1 eV had the right sign in 96% of pairs. Ten phonon energies were 37% too low, largely as they leave out the ions beyond the cell.", "light": "Missed. All 16 energies were too low, by 0.45 eV on average (17%; DD-r²SCAN's missed by 12% and HISS's by 11%) and by up to 1.3 in ZnO, though changes over 0.2 eV within a host all had the right sign. Ten widths in GaN were within 11% on average, but their order was unreliable.", "cross_sections": "Missed badly. 30 of 44 got a value. The 16 that release under three times their relaxation energy were off by a median factor of 10, and by up to 10⁵. The other 14 were off by a median factor of about 6,000, and by up to 10¹⁰ or more, nearly all too low, as were all 7 at attractive centres.", "barriers": "Missed. The cross-sections' own had a value for only 11, which missed by 0.02 eV on average, or as much as their size. Of the 16 classical barriers on the curves, 8 were under 0.1 eV, and the rest were 0.12 to 2.3 eV. So a high barrier or a small cross-section here doesn't show that the real capture is slow."}, "known_error": "A random sample, of 69 levels of 25 defects, was repeated in HSE06 in a cell about twice as large, at one k-point. In gaps over 2 eV the levels moved by 0.3% of the gap on average, the relaxation energies by 1.5% of their mean and the barriers by 5% of theirs. In narrower gaps those were 1.3%, 7% and 27%, the last mostly in a few cases. Cross-sections typically moved under twofold, but at worst by over 10⁵ (in Ge). By the later, fuller set of those repeats, about one in nine distances between the minima, and one in seven Huang–Rhys factors, moved by 10% or more. Searching 26 crossings in all coordinates changed their barriers by about 20% of their mean, and lowered 5 by over 0.1 eV. In a small cell, VASP's HSE06 repeated 172 sums of the two relaxation energies to 0.3% of their mean in the wider gaps, and to 0.5% in the narrower. In one more it ended in another electronic state, and was 55% higher. A barrier that rests on an extended curve is rough. Searching 61 defects again, with three times the random moves, found a lower state at 7 of their 183 stable charges (4%).", "definitions": "Q is the mass-weighted distance along the straight line from the higher charge's minimum (x = 0) to the lower's (x = 1). A charge's relaxation energy is its energy at the other's structure above its own minimum. Its phonon energy is from the cell's curvature along Q about that minimum, and its Huang–Rhys factor counts the phonons in its relaxation. A barrier on the curves is the least classical energy at which the two states meet, with the carrier at its band's edge. Tunnelling or a crossing off the line can make a real activation energy far lower, and a repulsive centre's field adds to it. Marcus's is (released − λ)²/4λ, for the mean relaxation energy λ, where the two are within twofold. A capture is inverted if it releases more than the final charge's relaxation energy. Light's energies are vertical ones, between the level and that band's edge. They're given where they lie in the gap and both charges keep the carrier on the defect, and don't show that it glows. A width is at half height, for a Gaussian. It takes one vibration along the line for all those in the cell, and so is narrower than they would give wherever soft and stiff ones both take part. A cross-section is for direct capture by many phonons alone, into one final structure, and is the coefficient over √(3kT/m), with the density-of-states mass. It leaves out capture through excited or hydrogen-like states, other vibrations, Auger capture and light, so a real one can be far larger. The carrier is taken to be in its band, though many oxides trap holes by themselves. A host's atom between the sites, with an empty site beside it, has sometimes just swung aside by about 1 Å, with its bonds whole. A small v is a vacancy.", "notes_with_values_in_HSE06_unless_they_name_another_method": ["Some of these results are doubtful; see the notes after them."], "band_gap_eV": {"HSE06": 5.77, "DD-r²SCAN": 6.95, "HISS": 6.62, "r²SCAN": 4.99}, "level_above_valence_band_eV": {"HSE06": 1.68, "DD-r²SCAN": 2.26, "HISS": 2.13, "r²SCAN": 1.15}, "distance_between_the_minima_u½Å": {"HSE06": 1.08, "DD-r²SCAN": 1.11, "HISS": 1.11, "r²SCAN": 1.06}, "longest_move_of_an_atom_Å": {"HSE06": 0.18, "DD-r²SCAN": 0.19, "HISS": 0.19, "r²SCAN": 0.17}, "part_of_each_relaxation_energy_from_ions_beyond_the_cell_eV": 0.21, "states": [{"charge": 1, "net_spin_μB": 1, "structure_in_HSE06": "One Si lies 0.56 Å from a 3-fold site of N, with 1 N at 1.94 Å, 1 B at 2.18 Å and 2 Si at 2.21 Å. One B lies 0.55 Å from a 4-fold site of Si, with 3 N at 1.51 to 1.55 Å and 1 Si at 2.18 Å. Those two atoms are 2.18 Å apart.", "relaxation_energy_eV": {"HSE06": 0.93, "DD-r²SCAN": 1.02, "HISS": 1.06, "r²SCAN": 0.86}, "phonon_energy_meV": {"HSE06": 69, "DD-r²SCAN": 71, "HISS": 72, "r²SCAN": 67}, "Huang_Rhys_factor": {"HSE06": 12.0, "DD-r²SCAN": 13.0, "HISS": 13.0, "r²SCAN": 11.0}}, {"charge": 0, "net_spin_μB": 0, "structure_in_HSE06": "One Si lies 0.49 Å from a 3-fold site of N, with 1 B at 1.97 Å, 1 N at 2.02 Å and 2 Si at 2.19 Å. One B lies 0.38 Å from a 4-fold site of Si, with 3 N at 1.58 to 1.59 Å and 1 Si at 1.97 Å. Those two atoms are 1.97 Å apart.", "relaxation_energy_eV": {"HSE06": 1.06, "DD-r²SCAN": 1.17, "HISS": 1.21, "r²SCAN": 1.02}, "phonon_energy_meV": {"HSE06": 84, "DD-r²SCAN": 88, "HISS": 89, "r²SCAN": 84}, "Huang_Rhys_factor": {"HSE06": 12.0, "DD-r²SCAN": 13.0, "HISS": 13.0, "r²SCAN": 11.0}}], "electron_capture": {"reaction": "B_Si–Si_N(+1) + e⁻ → B_Si–Si_N(0)", "centre": "attractive", "energy_released_eV": {"HSE06": 4.09, "DD-r²SCAN": 4.69, "HISS": 4.49, "r²SCAN": 3.84}, "barrier_rests_on_an_extended_curve_in": "HSE06, DD-r²SCAN, HISS and r²SCAN", "barrier_on_the_curves_eV": {"DD-r²SCAN": "over 2.5", "HISS": "over 2.5"}, "Marcus's_barrier_eV": {"HSE06": 2.4, "DD-r²SCAN": "over 2.5", "HISS": 2.49, "r²SCAN": 2.24}, "emitted_light_eV": {"HSE06": 3.03, "DD-r²SCAN": 3.52, "HISS": 3.29, "r²SCAN": 2.82}, "its_width_at_0_K_eV": {"HSE06": 0.71, "DD-r²SCAN": 0.75, "HISS": 0.76, "r²SCAN": 0.7}, "absorbed_light_that_frees_the_carrier_eV": {"HSE06": 5.02, "DD-r²SCAN": 5.71, "HISS": 5.55, "r²SCAN": 4.69}, "doubts_on_the_cross_section": "In HSE06 the capture releases over three times its relaxation energy, where one vibration gives far too little, and other routes usually take over. An attractive centre often captures much faster through its hydrogen-like states.", "direct_multiphonon_cross_section_at_300_K_cm²": {"HSE06": "under 1e-24", "DD-r²SCAN": "under 1e-24", "HISS": "under 1e-24", "r²SCAN": "under 1e-24"}, "in_HSE06": {"coupling_eV_per_u½Å": 0.0074, "coupling_taken_at": "B_Si–Si_N(0)", "Sommerfeld_factor_at_300_K": 14.0}}, "hole_capture": {"reaction": "B_Si–Si_N(0) + h⁺ → B_Si–Si_N(+1)", "centre": "neutral", "energy_released_eV": {"HSE06": 1.68, "DD-r²SCAN": 2.26, "HISS": 2.13, "r²SCAN": 1.15}, "barrier_rests_on_an_extended_curve_in": "DD-r²SCAN and HISS", "barrier_on_the_curves_eV": {"r²SCAN": 0.03}, "Marcus's_barrier_eV": {"HSE06": 0.12, "DD-r²SCAN": 0.31, "HISS": 0.22, "r²SCAN": 0.01}, "emitted_light_eV": {"HSE06": 0.75, "DD-r²SCAN": 1.24, "HISS": 1.07, "r²SCAN": 0.3}, "its_width_at_0_K_eV": {"DD-r²SCAN": 0.68, "HISS": 0.7}, "absorbed_light_that_frees_the_carrier_eV": {"HSE06": 2.74, "DD-r²SCAN": 3.43, "HISS": 3.34, "r²SCAN": 2.17}, "direct_multiphonon_cross_section_at_300_K_cm²": {"HSE06": 1.4e-17, "DD-r²SCAN": 3.6e-19, "HISS": 2e-18, "r²SCAN": 1.2e-16}, "its_range_among_the_hybrids_in_decades": 1.6, "in_HSE06": {"coupling_eV_per_u½Å": 0.009, "coupling_taken_at": "B_Si–Si_N(+1)", "Sommerfeld_factor_at_300_K": 1.0, "coefficient_at_300_K_cm³_per_s": 1.6e-10, "cross_section_cm²": {"150 K": 1.8e-17, "450 K": 1.4e-17}, "its_activation_energy_near_300_K_eV": 0.0}}, "agreement_between_methods": {"the_level_lies": {"in the gap's lower half": "HSE06, DD-r²SCAN, HISS and r²SCAN"}, "the_lower_barrier_on_the_curves_is": {"the hole's": "HSE06, DD-r²SCAN, HISS and r²SCAN"}, "the_electron's_capture_is": {"inverted": "HSE06, DD-r²SCAN, HISS and r²SCAN"}, "the_hole's_capture_is": {"inverted": "HSE06, DD-r²SCAN, HISS and r²SCAN"}, "range_of_λ_among_the_hybrids_as_percent_of_its_mean": 13}, "atoms_in_HSE06": {"orbital_that_takes_the_carrier": "By Löwdin's projections at x = 0.5 and one k-point, which can make like atoms differ, it has 34% on Si1 (mostly p), 13% on N1 (mostly p), 13% on B1 (mostly p), 11% on N3 (mostly p) and 6% on N2 (mostly p), and 2% on the half of the atoms that is furthest from the defect.", "bonds_and_near_distances_that_change_most_Å_from_+1_to_0": ["Si1–B1 2.176 → 1.966", "N4–Si1 1.942 → 2.020", "N1–B1 1.507 → 1.581", "N2–B1 1.518 → 1.586", "Si4–N3 1.751 → 1.702", "N3–B1 1.548 → 1.593"], "columns": "atom | place at x = 0, in Å from the defect's middle | move to x = 1, in Å | moments at x = 0 and 1, in μB", "nearest_atoms": ["Si1 | -0.95 -0.47 0.27 | 0.01 0.02 -0.08 | 0.31 0.00", "B1 | 0.95 0.47 -0.27 | -0.14 -0.09 0.04 | 0.12 0.00", "N1 | 0.43 1.88 -0.27 | 0.04 0.04 0.00 | 0.12 0.00", "N2 | 1.38 -0.15 -1.59 | 0.01 -0.01 -0.01 | 0.05 0.00", "N3 | 1.44 -0.12 1.07 | 0.07 0.03 0.04 | 0.11 0.00", "N4 | -1.09 -0.50 2.21 | 0.00 -0.01 -0.01 | 0.00 0.00", "Si2 | -1.28 -2.59 -0.25 | -0.02 0.02 0.00 | 0.03 0.00", "Si3 | -2.75 0.71 -0.26 | -0.01 -0.03 0.00 | 0.04 0.00", "Si4 | 2.96 -1.00 1.16 | 0.01 0.02 0.01 | 0.02 0.00"]}, "curves_in_HSE06": {"columns": "x | Q in u½Å | the cell's energy in eV above its own minimum, of B_Si–Si_N(+1) | of B_Si–Si_N(0). Brackets mark a point that the curve leaves out, as one charge's electrons are changing their state there or before it, and a dash one that wasn't obtained.", "points": ["-2.17 | -2.34 | 2.592 | (6.037)", "-1.56 | -1.68 | 1.384 | 4.328", "-0.98 | -1.06 | 0.580 | 2.866", "-0.45 | -0.49 | 0.129 | 1.677", "0.00 | 0.00 | 0.000 | 0.854", "0.25 | 0.27 | 0.042 | 0.499", "0.50 | 0.54 | 0.173 | 0.230", "0.75 | 0.81 | 0.399 | 0.060", "1.00 | 1.08 | 0.723 | 0.000", "1.39 | 1.50 | 1.429 | 0.155", "1.75 | 1.89 | (2.304) | 0.617", "2.12 | 2.29 | – | 1.416", "2.49 | 2.69 | – | 2.618"]}, "host_crystal": {"primitive_cell_Å": ["0.0000 0.0000 -2.9061", "3.8027 -6.5865 0.0000", "-7.6055 0.0000 0.0000"], "supercell_matrix": [[0, 2, 1], [0, 1, -1], [-4, -1, 0]], "nearest_image_Å": 13.2, "means_over_directions_in_r²SCAN": {"optical_permittivity": 4.02, "static_permittivity": 7.75, "mean_longitudinal_optical_phonon_meV": 130}, "masses_of_one_band_and_valley_in_HSE06": {"electron": {"density_of_states": 0.71, "harmonic_mean": 0.47}, "hole": {"density_of_states": 1.0, "harmonic_mean": 0.96}}}, "notes_on_the_results": {"notes_with_values_in_HSE06_unless_they_name_another_method": ["The search for starts, in HSE06 or r²SCAN, met a state well under its own lowest B_Si–Si_N(0), at this charge or another, in which the host had rearranged further or another defect had formed. That state wasn't taken as a start."]}, "run_times": ["HSE06 relaxation and search for lower electronic states in our DFT code, 3 runs (168 atoms): 17 to 19 s each on one H100.", "HSE06 in our DFT code: both charges' relaxations, the points of both curves, and the searches for lower electronic states (168 atoms): 122 s on one H100.", "HSE06 relaxation of the perfect supercell, and band edges in the primitive cell, in our DFT code (168 atoms): 27 s on one H200.", "HSE06 electron–phonon couplings with the band edges in our DFT code (168 atoms): 98 s on one H100.", "DD-r²SCAN in our DFT code: both charges' relaxations, the points of both curves, and the searches for lower electronic states (168 atoms): 147 s on one H100.", "DD-r²SCAN relaxation of the perfect supercell, and band edges in the primitive cell, in our DFT code (168 atoms): 17 s on one H200.", "HISS in our DFT code: both charges' relaxations, the points of both curves, and the searches for lower electronic states (168 atoms): 159 s on one H100.", "HISS relaxation of the perfect supercell, and band edges in the primitive cell, in our DFT code (168 atoms): 37 s on one H200.", "r²SCAN in our DFT code: both charges' relaxations, the points of both curves, and the searches for lower electronic states (168 atoms): 464 s on 32 vCPUs (AMD EPYC 9755).", "r²SCAN relaxation of the perfect supercell, and band edges in the primitive cell, in our DFT code (168 atoms): 12 s on 32 vCPUs (AMD EPYC)."]}